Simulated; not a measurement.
{"series": "V on Al's site in AlN, at each charge, as a scatterer of heat", "what_changes": "the charge", "about": "These values are gathered from the members' own records, and the series may have further members that aren't given here. A pair of members is compared in the methods that have both. The methods disagree on it if two put it in opposite orders, each by more than any stated margin, and it's otherwise too close to tell if one is within that margin. Signs are counted likewise. A percentage is null where the mean size is within the margin. Agreement between methods doesn't show that they're right.", "quantities": [{"quantity": "the thermal resistivity that 1e20 defects per cm³ add at 300 K, in m K/kW", "methods_and_checks": ["Each value is from VASP's force constants in that method, our T-matrix for one defect, and phono3py's Boltzmann equation, with our own sum over the three lowest branches. HSE06 and PBEsol take part of their force constants from r²SCAN, so the three aren't independent. Scattering by free carriers is left out, and for dopants that give them the measured added resistivity is typically four times r²SCAN's. For other impurities r²SCAN's is typically off by a factor of 1.6, either way. Both missed our pass mark of 1.5. Defects nearly always lower the conductivity, so the tally of signs says little here."], "members": [{"member": "a charge of +2", "r²SCAN": 1.86, "HSE06": 1.87, "PBEsol": 2.08}, {"member": "a charge of +1", "note": "It's rough in r²SCAN and HSE06, for a reason that its own record gives.", "r²SCAN": 2.31, "HSE06": 2.23}, {"member": "a charge of 0", "r²SCAN": 2.43, "HSE06": 2.31, "PBEsol": 2.85}], "agreement": {"all methods": {"on_each_member's_sign": {"agree": 3, "disagree": 0}, "on_each_pair's_order": {"agree": 3, "disagree": 0}}, "HSE06 against r²SCAN": {"on_each_member's_sign": {"agree": 3, "disagree": 0}, "on_each_pair's_order": {"agree": 3, "disagree": 0}, "mean_difference": -0.0633, "mean_absolute_difference_as_percent_of_the_mean_size": 3.2, "mean_absolute_difference_in_changes_between_members_as_percent_of_their_mean_size": 22.8}, "PBEsol against r²SCAN": {"on_each_member's_sign": {"agree": 2, "disagree": 0}, "on_each_pair's_order": {"agree": 1, "disagree": 0}, "mean_difference": 0.32, "mean_absolute_difference_as_percent_of_the_mean_size": 14.9, "mean_absolute_difference_in_changes_between_members_as_percent_of_their_mean_size": 35.1}}}, {"quantity": "the fall in the conductivity, as a mean over directions, at 300 K with 1e20 defects per cm³, in per cent", "methods_and_checks": ["Each value is from VASP's force constants in that method, our T-matrix for one defect, and phono3py's Boltzmann equation, with our own sum over the three lowest branches. HSE06 and PBEsol take part of their force constants from r²SCAN, so the three aren't independent. Scattering by free carriers is left out, and for dopants that give them the measured added resistivity is typically four times r²SCAN's. For other impurities r²SCAN's is typically off by a factor of 1.6, either way. Both missed our pass mark of 1.5. Defects nearly always lower the conductivity, so the tally of signs says little here."], "members": [{"member": "a charge of +2", "r²SCAN": 38.7, "HSE06": 38.4, "PBEsol": 39.0}, {"member": "a charge of +1", "note": "It's rough in r²SCAN and HSE06, for a reason that its own record gives.", "r²SCAN": 44.0, "HSE06": 42.7}, {"member": "a charge of 0", "r²SCAN": 45.1, "HSE06": 43.6, "PBEsol": 46.8}], "agreement": {"margin": 1.0, "all methods": {"on_each_member's_sign": {"agree": 3, "disagree": 0}, "on_each_pair's_order": {"agree": 2, "disagree": 0, "too_close_to_tell": 1}}, "HSE06 against r²SCAN": {"on_each_member's_sign": {"agree": 3, "disagree": 0}, "on_each_pair's_order": {"agree": 2, "disagree": 0, "too_close_to_tell": 1}, "mean_difference": -1.03, "mean_absolute_difference_as_percent_of_the_mean_size": 2.4, "mean_absolute_difference_in_changes_between_members_as_percent_of_their_mean_size": 18.7}, "PBEsol against r²SCAN": {"on_each_member's_sign": {"agree": 2, "disagree": 0}, "on_each_pair's_order": {"agree": 1, "disagree": 0}, "mean_difference": 1.0, "mean_absolute_difference_as_percent_of_the_mean_size": 2.4, "mean_absolute_difference_in_changes_between_members_as_percent_of_their_mean_size": 21.9}}}, {"quantity": "the guest's mean stiffness against being moved alone, as a change in per cent from that of the atom that it replaces", "methods_and_checks": ["Each value is from VASP's force constants in that method, our T-matrix for one defect, and phono3py's Boltzmann equation, with our own sum over the three lowest branches. HSE06 and PBEsol take part of their force constants from r²SCAN, so the three aren't independent. Scattering by free carriers is left out, and for dopants that give them the measured added resistivity is typically four times r²SCAN's. For other impurities r²SCAN's is typically off by a factor of 1.6, either way. Both missed our pass mark of 1.5."], "members": [{"member": "a charge of +2", "r²SCAN": 65.0, "HSE06": 71.0, "PBEsol": 67.0}, {"member": "a charge of +1", "note": "It's rough in r²SCAN and HSE06, for a reason that its own record gives.", "r²SCAN": 14.0, "HSE06": 17.0}, {"member": "a charge of 0", "r²SCAN": -11.0, "HSE06": -8.0, "PBEsol": -14.0}], "agreement": {"margin": 2.0, "all methods": {"on_each_member's_sign": {"agree": 3, "disagree": 0}, "on_each_pair's_order": {"agree": 3, "disagree": 0}}, "HSE06 against r²SCAN": {"on_each_member's_sign": {"agree": 3, "disagree": 0}, "on_each_pair's_order": {"agree": 3, "disagree": 0}, "mean_difference": 4.0, "mean_absolute_difference_as_percent_of_the_mean_size": 13.3, "mean_absolute_difference_in_changes_between_members_as_percent_of_their_mean_size": 3.9}, "PBEsol against r²SCAN": {"on_each_member's_sign": {"agree": 2, "disagree": 0}, "on_each_pair's_order": {"agree": 1, "disagree": 0}, "mean_difference": -0.5, "mean_absolute_difference_as_percent_of_the_mean_size": 6.6, "mean_absolute_difference_in_changes_between_members_as_percent_of_their_mean_size": 6.6}}}]}